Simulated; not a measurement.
{"formula": "NiAsSe", "space_group": "Pca2_1", "property": "band gap", "method": {"name": "HSE06, without phonons or spin–orbit coupling", "program": "dft", "known_error": "In our tests HSE06 closed several narrow gaps, of up to 0.3 eV, and an optical one of 0.75 eV. A zero can also be false where the real crystal has a lower symmetry."}, "notes": ["The calculation keeps the crystal's symmetry, so it could miss a gap that needs orbitals or charges to order, or atoms to pair."], "structure": {"cell": {"a": 5.838, "b": 5.858, "c": 5.828}, "sites": [["Ni", "4a", 0.0033, 0.2452, 0], ["As", "4a", 0.1226, 0.1238, 0.3758], ["Se", "4a", 0.1194, 0.6318, 0.118]], "relaxed_in": "r²SCAN", "starting_structure": "a calculated one from the Alexandria database"}, "values": {"band_gap_eV": 0.0}, "ground_state": {"method": "r²SCAN", "program": "dft", "energy_above_hull_meV_per_atom": 0, "band_gap_eV": 0.0, "magnetic_order": "none"}, "run_times": {"this_property": ["HSE06 single point with band energies (12 atoms, 5×5×5 k-mesh, bands at 8 k-points): 84 s on 16 vCPUs (Intel Xeon).", "HSE06 single point (12 atoms, 5×5×5 k-mesh): 53 s on 16 vCPUs (Intel Xeon).", "Together these used 37 vCPU-minutes."]}}